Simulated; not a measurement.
{"formula": "FeHf(SO4)3", "space_group": "Cc", "property": "effective masses", "method": {"name": "r²SCAN+U without spin–orbit coupling or phonons, as the bare bands' conductivity masses, averaged over each edge's carriers at 300 K", "program": "The DFT code and BoltzTraP2 26.3.1"}, "notes": ["A carrier's mass is the harmonic mean over directions.", "The distance to the next band is the least at one k-point, among the states within 0.1 eV of the edge.", "The moments are held in their order, which a real crystal may have lost at 300 K. Another order, even of nearly the same energy, can halve or double a heavy mass.", "Values are capped at 50 mₑ. A heavier mass is only rough, and the interpolation's noise can make it far too light.", "These masses can depend strongly on the U, and with the same U two codes differed by a quarter in one of our tests. Real carriers in such a crystal may hop as small polarons, which are left out.", "Coordinates of k are in the reciprocal axes of the conventional cell.", "The remaining notes are on the crystal's structure and ground state.", "In our tests on oxides, the gap in r²SCAN with a U missed measured ones by 0.5 eV on average, and was about as often too wide as too narrow.", "r²SCAN+U can choose the wrong magnetic order, or give one to a crystal that really has none.", "With a U, an order of the d orbitals can distort a crystal far more than it really does."], "caution": "Some of these results are doubtful; see the notes after them.", "values": {"electron_mass_mₑ": 11, "electron_masses_by_direction_mₑ": {"at 19° from a": 9.1, "along b": 10, "at 19° from the normal to the ab plane": 13}, "electron_density_of_states_mass_mₑ": 7.3, "effective_density_of_conduction_states_at_300_K_per_cm3": 4.9e+20, "conduction_bottom_at": "zone-boundary point k = (0.5, 0.5, −0.5)", "distance_to_the_next_conduction_band_of_its_spin_eV": 0.01, "hole_mass_mₑ": "over 50", "hole_masses_by_direction_mₑ": {"at 12° from the normal to the ab plane": "over 50", "along b": "over 50", "at 12° from a": "over 50"}, "hole_density_of_states_mass_mₑ": 25, "effective_density_of_valence_states_at_300_K_per_cm3": 3.1e+21, "valence_top_at": "zone-boundary point k = (0.5, 0.5, 0)", "distance_to_the_next_valence_band_of_its_spin_eV": 1.77}, "structure": {"cell": {"a": 15.127, "b": 8.747, "c": 9.151, "beta": 124.34}, "sites": [["Fe", "4a", 0, 0.2479, 0], ["Hf", "4a", 0.2153, 0.2493, 0.6226], ["S", "4a", 0.1051, 0.034, 0.805], ["S", "4a", 0.2533, 0.3986, 0.3161], ["S", "4a", 0.461, 0.0982, 0.7974], ["O", "4a", 0.024, 0.0568, 0.1564], ["O", "4a", 0.0599, 0.142, 0.8639], ["O", "4a", 0.06, 0.3222, 0.4435], ["O", "4a", 0.1573, 0.3235, 0.1753], ["O", "4a", 0.1704, 0.1181, 0.7542], ["O", "4a", 0.1842, 0.0687, 0.4541], ["O", "4a", 0.2429, 0.4317, 0.7846], ["O", "4a", 0.2646, 0.3777, 0.4887], ["O", "4a", 0.3479, 0.3454, 0.3284], ["O", "4a", 0.3705, 0.1743, 0.7933], ["O", "4a", 0.4467, 0.1211, 0.6286], ["O", "4a", 0.4652, 0.0621, 0.3382]], "relaxed_in": "r²SCAN+U (U = 2.5 eV on Fe)", "starting_structure": "a guess, made by putting other elements into another crystal's structure, and relaxing or resizing it with learned potentials"}, "ground_state": {"method": "r²SCAN+U", "program": "dft", "energy_above_hull_meV_per_atom": 0, "magnetic_order": "antiferromagnetic"}, "notes_on_the_results": {"notes": ["The valence band comes within 0.02 eV of its top at the zone-boundary point k = (0.5, 0.5, −0.5) too.", "Holes, whose edge lies at the zone-boundary point k = (0.5, 0.5, 0): 280 mₑ at 12° from the normal to the ab plane, 520 along b and 2200 at 12° from a, with a harmonic mean of 510. Their band comes within 0.02 eV of that edge at the zone-boundary point k = (0.5, 0.5, −0.5), where the gap counts as direct. Their density-of-states mass, with all bands and valleys, is 24.8 mₑ. At the edge's own wavevector, the next band of its spin lies 1.88 eV lower. Among the states within 0.1 eV of the edge, that vertical distance falls to about 1.77 eV.", "The remaining notes are on the crystal's structure and ground state.", "The crystal's relaxation began in space group R3c with 34 atoms in the primitive cell, and didn't keep that symmetry."], "on_the_method": {"known_error": "We have no test on magnets or on bands as narrow as its electrons' and holes', whose masses depend strongly on the functional and the U, and whose real carriers often hop as small polarons."}}, "run_times": {"this_property": ["r²SCAN+U single point with band energies, 5 runs (34 atoms, 72 k-points, spin-polarised): from 78 s (bands at 1 k-point) to 7.8 min (bands at 320 k-points) on 16 vCPUs (AMD EPYC), summing to 25 min.", "BoltzTraP2, band interpolation and Boltzmann transport (34 atoms, 18 bands, 325 irreducible k-points): 5 s on 4 vCPUs (AMD EPYC).", "Together these used 6.6 vCPU-hours."]}}